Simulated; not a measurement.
{"formula": "Pb3As2Te6", "space_group": "R-3m", "property": "refractive index and optical absorption", "method": {"name": "r²SCAN+rVV10 by independent particles, moved to HSE06's gap, without excitons, local fields, phonons or spin–orbit coupling", "program": "dft", "known_error": "In our test on PbTe, whose gap spin–orbit coupling nearly closes, this method falsely made it a solar cell of 28% efficiency."}, "notes": ["Local fields would lower the index and the absorption most for light polarised perpendicular to its layers. In our tests on four layered semiconductors, that index less the one within the layers was 0.2 to 0.6 too high, so a large birefringence may be half the real one, and a small one many times too small or of the wrong sign.", "The onsets share the error of HSE06's gap. In our tests on 56 compounds of Tl, Pb or Bi, HSE06 without spin–orbit coupling missed the measured gap by 0.5 eV on average, and was usually too wide.", "Coordinates of k are in the reciprocal axes of the conventional cell.", "The remaining notes are on the crystal's structure and ground state.", "The ground state's two gaps alone don't show whether spin–orbit coupling has inverted the bands.", "Without spin–orbit coupling, the gap in r²SCAN+rVV10 of a compound of Pb, Bi or Po can be far wider than the real one, as it is in PbTe and Bi₂Te₃.", "With spin–orbit coupling a gap in r²SCAN+rVV10 is usually too narrow, unless the bands are inverted, so it needn't be nearer the real one than the gap without."], "caution": "Some of these results are doubtful; see the notes after them.", "structure": {"cell": {"a": 4.327, "c": 63.236}, "sites": [["Pb", "3a", 0, 0, 0], ["Pb", "6c", 0, 0, 0.2699], ["As", "6c", 0, 0, 0.4562], ["Te", "6c", 0, 0, 0.095], ["Te", "6c", 0, 0, 0.1879], ["Te", "6c", 0, 0, 0.3649]], "relaxed_in": "r²SCAN+rVV10", "starting_structure": "a guess, made by putting other elements into another crystal's structure, and relaxing or resizing it with learned potentials"}, "values": {"refractive_index_at_long_wavelengths": 6.26, "electronic_permittivity": 39.2, "refractive_index_at_589_nm": 4.7, "refractive_index_at_589_nm_by_polarisation": {"across c": 4.51, "along c": 5.05}, "birefringence_at_long_wavelengths": 0.233, "birefringence_at_589_nm": 0.533, "abbe_number": null, "onset_of_direct_absorption_at_1_per_μm_eV": 0.62, "onset_above_band_gap_eV": 0.04, "onset_of_direct_absorption_at_10_per_μm_eV": 1.02, "direct_absorption_at_589_nm_per_μm": 150, "efficiency_of_an_ideal_solar_cell_0.5_μm_thick_by_direct_absorption_percent": 17.8}, "ground_state": {"method": "r²SCAN+rVV10", "program": "dft", "energy_above_hull_meV_per_atom": 54, "magnetic_order": "none"}, "notes_on_the_results": {"notes": ["Spin–orbit coupling takes much of HSE06's gap, so this spectrum, which lacks it, may be far from the real one.", "Every transition is moved up by 0.12 eV, which makes the least direct gap 0.58 eV, as in HSE06. That is also its band gap.", "The transition across r²SCAN+rVV10's least direct gap, at the zone-boundary point k = (0, 0, 1.5), is allowed: its Kane energy 2|p|²/m is 1.01 eV, as a mean over polarisations (0.00 across c and 3.0 along c).", "Up to 8 eV, the mean ε₂, smoothed by 0.1 eV, has a peak of 87 at 1.8 eV.", "Light of 589 nm lies above the direct gap, so the index there is the real part of a complex one, which we haven't tested and which can change fast with the wavelength. The mean index doesn't rise from 656 nm to 486, where it is 6.53 and 2.41, so it has no Abbe number.", "Sunlight (AM1.5G) offers 63.3 mA/cm² above the band gap of 0.58 eV, of which a film 500 nm thick on a mirror, with no reflection at its front, absorbs 61.7. With only the radiative loss of a perfect absorber with that gap, a film's efficiency would be 17.8%.", "Spin–orbit coupling, which is left out, narrows the least direct gap by 0.42 eV, and may move the onsets by as much. A solar cell's efficiency could be far from this one.", "Spin–orbit coupling may invert these bands, which would make this spectrum's edge false."]}, "run_times": {"this_property": ["HSE06 single point with band energies (11 atoms, 49 k-points, bands at 8 k-points): 25 s on 16 vCPUs (AMD EPYC).", "r²SCAN+rVV10 single point with independent-particle optics (11 atoms, 121 k-points, 144 bands, k·p interpolation between the k-points): 1.8 min on 4 vCPUs (Intel Xeon).", "r²SCAN+rVV10 single point with independent-particle optics (11 atoms, 121 k-points, 1 k-point for the optics, 15 empty bands): 81 s on 4 vCPUs (Intel Xeon).", "Together these used 19 vCPU-minutes."]}}